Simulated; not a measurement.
{"defect": "a vacancy of O", "place": "9.4 Å from the electrode's outer plane at interface 1, in the amorphous Al₂O₃", "stack": "amorphous Al₂O₃ between Ru(0001) electrodes", "series": ["A vacancy of O, in a stack of amorphous Al₂O₃ between Ru(0001) electrodes, by its depth", "A vacancy of O in the middle of the oxide, for amorphous Al₂O₃ between electrodes, by the electrode"], "model": "The clean cell has 215 atoms and an area of 95 Å², with sides of 9.8 and 9.8 Å. It repeats the electrode and the oxide with no vacuum, so it's a shorted capacitor with two interfaces, whose outer planes of metal are 18.9 Å apart. The electrode is 5 atomic planes of hcp Ru(0001). It has r²SCAN's lattice. The oxide has its exact formula, with no further oxygen for the electrode. So thin a glass lies partly in layers along the electrodes. The learned potential PET-MAD melted the oxide and cooled it over 19 ps to its bulk's density, with springs that kept the electrode whole and the layers from mixing. r²SCAN took the lowest of 3 such stacks, tried 14 local disturbances on it (none of the last round lowered it by over 0.06 eV), and relaxed its atoms and period. It is one model, and a real interface has many structures. A barrier comes from a straight line through the oxide's inner potentials, extended towards the metal, though in a glass they can bend. ", "method": "Plane-wave PAW DFT, with waves that fade out about a cutoff of 510 eV and end at 561, a shifted 2×2×1 k-mesh and 0.2 eV of Gaussian smearing, extrapolated to none. The meta-GGA r²SCAN and the screened hybrid HSE06 each relaxed all the atoms, and the meta-GGA LAK is a single point on r²SCAN's structures. Each functional's last run had a search for lower electronic states, and a free spin unless a note says otherwise. A hybrid gives the oxide the widest gap of these, and is the least suited to the metal. The learned potential PET-MAD relaxed 52 starts at this site. r²SCAN relaxed 3 of the resulting forms and the unrelaxed site, and then the lowest with its ions moved as for a higher and a lower charge. HSE06 began from r²SCAN's lowest, from any near rival of another charge, from the unrelaxed site, and with those moves if a level lay near the Fermi level. Before r²SCAN's lowest form was chosen, another learned potential relaxed 64 distortions of the best so far, which gave no new form to try. The lattice is the clean stack's. Every formation energy includes r²SCAN's step to a 4×4×1 mesh, which is +0.04 eV. The oxide's band edges are its bulk's in the same functional, lined up by the potential at its inner atoms. A glass's lie in the tails of its bands. The cell is neutral, so any charge on the defect comes from the electrodes, whose Fermi level sets it. Every value is for this cell's 10.5 × 10¹³ defects per cm², with no correction to a lone defect. Inside the oxide that density favours smaller charges, lowers a positive defect's levels and raises a negative one's. No value has vibrations or temperature.", "known_errors": "Against 10 measured barriers for electrons, in stacks with stoichiometric interfaces, HSE06 was 1.34 eV off on average (42% of their size), mostly too low. That failed our check, as it did no better between like cases than predicting no change. Against 8 measured barriers for electrons, in stacks with oxidised interfaces, HSE06 was 0.80 eV off on average (25% of their size), mostly too low. That failed our check, as it did no better between like cases than predicting no change. A defect's shift of the barrier had the measured sign in 9 of 9 cases in HSE06, as a median over sites, though 7 of those medians were under 0.1 eV. No formation energy or size of a shift was checked. Where this model's barriers differ from a real gate's, a defect inside the oxide can take another charge there, and its energy differs by about its charge times that. In r²SCAN, doubling the cell's area (at one k-point) lowered the formation energies of charged defects inside the oxide by 0.07 to 0.21 eV in HfO₂ (four cases, averaging 3.5% of their mean size) and by 0.4 to 0.5 eV in SiO₂ (three, 23%). It moved two in amorphous Al₂O₃ by −0.1 and +0.7 eV, the second of which had rebuilt the small cell's glass, and two at an interface by up to 0.06 eV. A harder search, from other random starts, agreed within 0.02 eV in 22 of 23 sampled cases, and lowered one O vacancy in a glass by 1.4 eV (23%). Both used only PET-MAD. Further starts from another learned potential lowered 5 of 50 cases by over 0.1 eV, by a median of 0.4 eV (19%) and up to 4.8, and the method says whether this case had those. No search annealed, so a lower form can still be missed, above all in a glass.", "notes": ["In HSE06 and r²SCAN the bonding also changed over 5 Å from the defect (6 bonds), which is particular to this model, and the bands' shifts include that dipole. Atoms there moved by up to 1.5 Å, so in another cell the energy could differ by half an eV or more.", "By a continuum model that is good to about a factor of two, with a charge of +2 its periodic copies raise the formation energy by roughly 0.7 eV, against a lone defect's between the same electrodes.", "With a free spin HSE06 makes a false magnet of this electrode (0.30 μB on its average atom), so its values here have no spin.", "In LAK the spins of far atoms differ from the clean stack's, which adds noise to that energy.", "So the bands' shifts may include about that much of the stack's own rearrangement."], "conventions": "A formation energy exchanges atoms with O₂ molecules. Edges and peaks count from the Fermi level, and the near atoms' places from the defect, with z rising through the oxide from interface 1 to 2. The barrier runs from the Fermi level to the oxide's conduction edge, and HSE06's is for its own relaxed stack. The bands' shift fades towards a far electrode because the two are shorted. A peak is one in the density of Kohn–Sham states on the oxide's atoms near the defect, between −5 and +2.8 eV, and isn't a charge transition level. An orbital of both spins that lay wholly on those atoms would count as two states. The defect's charge state counts from the clean site, and is inferred from the count of electrons, the spin and the electrode's gain of Bader electrons, where those agree. Other charge states are given if they were found within 0.7 eV in r²SCAN, or 0.35 in HSE06. The electrode's gain is a tenth to four fifths of the charge, since the oxide's polarisation offsets part of it, and its outer layer can take part. The energy of moving this site's O atom elsewhere is the vacancy's formation energy plus that of the O in its new place, in a separate cell with r²SCAN's structure, so the two don't interact. A negative scavenging energy means that the electrode's interior would take it. An O that is added at the interface often takes another's site and pushes that one along it or into the oxide, so its energy depends on this model's structure.", "the_site_in_the_clean_stack_in_r²SCAN": [{"atom": "O191", "bonds_angstrom": ["Al 1.77", "Al 1.83", "Al 2.03", "Al 2.14"], "bader_charge": -1.75}], "formation_energy_eV": {"HSE06": 3.56, "LAK": 3.91, "r²SCAN": 4.02}, "inferred_charge_state": {"HSE06": "+2", "LAK": "+2", "r²SCAN": "+2"}, "scavenging_energies_eV": {"between the electrode's inner atoms": {"HSE06": 4.66, "LAK": 4.93, "r²SCAN": 4.96}}, "moving_its_O_to_the_nearer_interface_eV": {"HSE06": 0.53, "LAK": 0.92, "r²SCAN": 0.9}, "agreement_of_the_functionals": {"formation_energy": "the same sign in all, with a spread of 0.46 eV, or 12% of its mean size"}, "relaxed_structure": {"HSE06": {"bonds_angstrom": {"Al141": {"O107": 1.7, "O204": 1.75, "O125": 1.75, "O108": 1.77}, "Al155": {"O162": 1.66, "O90": 1.76, "O175": 1.77, "O125": 1.82}, "Al168": {"O198": 1.75, "O195": 1.76, "O179": 1.82, "O175": 1.86}, "Al174": {"O198": 1.74, "O108": 1.75, "O80": 1.76, "O120": 1.79}}, "distances_across_the_vacancy_angstrom": {"Al141–Al155": {"now": 2.93, "clean": 2.87}, "Al168–Al174": {"now": 3.07, "clean": 2.9}, "Al155–Al168": {"now": 3.09, "clean": 2.96}, "Al141–Al174": {"now": 3.09, "clean": 3.21}, "Al141–Al168": {"now": 3.9, "clean": 3.41}, "Al155–Al174": {"now": 3.98, "clean": 3.52}}, "new_bonds_between_host_atoms_angstrom": {"Ru70–Al79": 2.63, "Al87–O170": 1.98, "O89–Al156": 1.83, "O90–Al189": 1.85, "Al94–O116": 1.87, "O108–Al141": 1.77, "O120–Al144": 1.75, "O124–Al203": 2.16, "O125–Al155": 1.82, "Al155–O175": 1.77, "Al156–O157": 1.99, "Al163–O201": 1.96}, "broken_bonds_angstrom": {"Al79–O208": 3.36, "O89–Al155": 3.14, "O90–Al144": 3.81, "O108–Al156": 3.21, "O116–Al189": 3.02, "O127–Al194": 2.93, "Al144–O175": 3.3, "O161–Al163": 2.68}, "largest_move_of_a_host_atom_angstrom": {"within 5 Å": 1.63, "beyond": 1.5}, "near_atoms_angstrom": {"Al141": [-0.08, 0.98, 1.34], "Al155": [-1.03, -1.43, -0.04], "O108": [1.53, 0.66, 0.68], "O125": [-0.74, -0.63, 1.58], "O175": [-1.79, -0.36, -1.23], "O162": [0.2, -2.23, -0.81], "Al174": [1.96, 1.02, -0.98], "O198": [1.06, 0.18, -2.2], "O204": [-1.17, 2.18, 0.67], "Al168": [-0.65, 0.43, -2.48], "O80": [1.42, 2.7, -0.95], "Al87": [0.26, -1.48, 2.88], "O107": [0.53, 1.55, 2.82], "O179": [-0.91, 2.21, -2.22], "O90": [-2.17, 0.53], "O89": [1.06, -2.73, 1.9], "Al131": [2.29, 1.07, 2.43], "O195": [-1.43, -0.62, -3.66], "O120": [3.73, 0.87, -1.19]}}, "r²SCAN": {"bonds_angstrom": {"Al141": {"O107": 1.7, "O204": 1.75, "O125": 1.75, "O108": 1.77}, "Al155": {"O162": 1.67, "O90": 1.76, "O175": 1.77, "O125": 1.82}, "Al168": {"O198": 1.75, "O195": 1.77, "O179": 1.82, "O175": 1.86}, "Al174": {"O198": 1.74, "O108": 1.74, "O80": 1.76, "O120": 1.78}}, "distances_across_the_vacancy_angstrom": {"Al141–Al155": {"now": 2.92, "clean": 2.89}, "Al168–Al174": {"now": 3.08, "clean": 2.9}, "Al155–Al168": {"now": 3.08, "clean": 2.95}, "Al141–Al174": {"now": 3.06, "clean": 3.23}, "Al141–Al168": {"now": 3.87, "clean": 3.39}, "Al155–Al174": {"now": 3.98, "clean": 3.55}}, "new_bonds_between_host_atoms_angstrom": {"Al87–O170": 1.99, "O89–Al156": 1.83, "O90–Al189": 1.85, "Al94–O116": 1.87, "O108–Al141": 1.77, "O120–Al144": 1.75, "O124–Al203": 2.17, "O125–Al155": 1.82, "Al155–O175": 1.77, "Al156–O157": 2.0, "Al163–O201": 1.96}, "broken_bonds_angstrom": {"Al79–O208": 3.32, "O89–Al155": 3.12, "O90–Al144": 3.79, "O108–Al156": 3.15, "O116–Al189": 3.03, "O127–Al194": 2.8, "Al144–O175": 3.29, "O161–Al163": 2.65}, "largest_move_of_a_host_atom_angstrom": {"within 5 Å": 1.61, "beyond": 1.45}}}, "other_minima_without_the_electronic_search": {"HSE06": [{"eV_higher": 2.63}], "r²SCAN": [{"eV_higher": 2.45}]}, "electrons": {"HSE06": {"those_edges_as_the_layer_of_defects_shifts_them_eV": {"valence": -4.16, "conduction": 1.28}, "peaks_that_it_adds_in_that_gap": [{"eV": -3.97, "state": "filled", "states_on_the_near_atoms": 0.4, "mostly_on": ["O162", "O179", "O89", "O175"]}], "bader_electrons_gained_by_the_electrode": 0.98, "bader_charges": {"Al141": 2.56, "Al155": 2.56, "Al168": 2.56, "Al174": 2.57}, "their_changes_from_the_clean_stack": {"Al141": 0.0, "Al155": -0.01, "Al168": -0.02, "Al174": -0.01}, "shift_of_the_oxide's_bands_eV_by_distance_from_that_interface": {"4 Å": -0.04, "6 Å": -0.25, "10 Å": -0.82, "13 Å": -0.41, "15 Å": -0.27}}, "LAK": {"those_edges_as_the_layer_of_defects_shifts_them_eV": {"valence": -3.49, "conduction": 0.99}, "peaks_that_it_adds_in_that_gap": "none found", "bader_electrons_gained_by_the_electrode": 1.02, "bader_charges": {"Al141": 2.58, "Al155": 2.58, "Al168": 2.58, "Al174": 2.59}, "their_changes_from_the_clean_stack": {"Al141": 0.0, "Al155": 0.0, "Al168": -0.02, "Al174": 0.0}, "spin_on_the_near_atoms_muB": 0.0, "shift_of_the_oxide's_bands_eV_by_distance_from_that_interface": {"4 Å": -0.01, "6 Å": -0.26, "10 Å": -0.86, "13 Å": -0.42, "15 Å": -0.28}}, "r²SCAN": {"those_edges_as_the_layer_of_defects_shifts_them_eV": {"valence": -3.38, "conduction": 0.99}, "peaks_that_it_adds_in_that_gap": [{"eV": -3.24, "state": "filled", "states_on_the_near_atoms": 0.7, "mostly_on": ["O162", "O179", "O89"]}], "bader_electrons_gained_by_the_electrode": 1.01, "bader_charges": {"Al141": 2.57, "Al155": 2.57, "Al168": 2.57, "Al174": 2.58}, "their_changes_from_the_clean_stack": {"Al141": 0.0, "Al155": 0.0, "Al168": -0.02, "Al174": 0.0}, "spin_on_the_near_atoms_muB": 0.0, "shift_of_the_oxide's_bands_eV_by_distance_from_that_interface": {"4 Å": -0.04, "6 Å": -0.28, "10 Å": -0.86, "13 Å": -0.42, "15 Å": -0.31}}}, "run_times": ["search of the defect's forms with the learned potential PET-MAD, 3 runs (214 to 216 atoms): 182 to 705 s each on 16 vCPUs (AMD EPYC).", "relaxation with r²SCAN, 23 runs (214 to 216 atoms): 51 to 465 s each on 16 vCPUs (AMD EPYC, Intel Xeon).", "single point with r²SCAN, 8 runs (214 to 216 atoms): 232 to 992 s each on 16 vCPUs (AMD EPYC, Intel Xeon).", "relaxations with a learned potential, and not DFT, 3 runs (214 to 216 atoms): 6 to 14 s each on one shared H100.", "single point with HSE06, 5 runs (214 to 216 atoms): 44 to 897 s each on one H200.", "single point with HSE06 (215 atoms): 46 s on one H100.", "relaxation with HSE06, 3 runs (214 to 215 atoms): 21 to 35 s each on one H100.", "relaxation with HSE06 (214 atoms): 36 s on one H200.", "single point with LAK, 4 runs (214 to 216 atoms): 1,353 to 2,042 s each on 16 vCPUs (AMD EPYC).", "survey of an interstitial's places with the learned potential PET-MAD, 2 runs (216 atoms): 105 to 112 s each on 16 vCPUs (AMD EPYC).", "single point with PBEsol, 3 runs (215 to 216 atoms): 260 to 665 s each on 16 vCPUs (AMD EPYC)."]}